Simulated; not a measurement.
{"formula": "Cs2NaCoH6", "space_group": "P-3m1", "property": "orbital make-up of the electronic states", "method": {"name": "r²SCAN, with Löwdin's projections of the states", "program": "our DFT code", "known_error": "In our tests on 61 crystals, our DFT code and VASP agreed within 0.05 eV on a centre and 1 point on a share nine times in ten, but another choice of orbitals often changes a share by 10 to 60% of itself, and typically moves a centre by 0.1 eV, or by 0.3 for an early metal's d and 0.7 for a metal's p."}, "notes": ["Our DFT code projects the states on free atoms' orbitals, made orthogonal by Löwdin's method, and our own script averages over energy, so counts and shares are approximate.", "A shell's centre is the mean energy of the middle 80% of its filled states, over all its element's atoms, and its marks are the means around their 10% and 90% points. Its count includes its share of the bonds, so a formally empty shell has one too.", "Energies are from the valence-band top, and states are counted down to −12 eV, or −17 for Cs 5p. A shell may have gaps between its marks, so its centre is a mean and needn't be a level. Weight in a distant band can pull a mark far out, and the centre too.", "The shares of the highest filled and the lowest empty state are means over any states that are degenerate with them. Those within 0.3 eV can differ, since a flatter band nearby can outweigh that state.", "The empty d shell of Cs isn't projected on, so the other atoms' shares take in part of that weight.", "These states are calculated without spin–orbit coupling, which would split Cs 5p.", "The remaining notes are on the crystal's structure and ground state.", "The gap in r²SCAN is typically 20 to 30% too narrow, by our tests."], "caution": "Some of these results are doubtful; see the notes after them.", "structure": {"cell": {"a": 6.202, "c": 5.398}, "sites": [["Cs", "2d", "1/3", "2/3", 0.2899], ["Na", "1a", 0, 0, 0], ["Co", "1b", 0, 0, 0.5], ["H", "6i", 0.121, 0.879, 0.6622]], "relaxed_in": "r²SCAN", "starting_structure": "a calculated one from the Alexandria database"}, "values": {"filled_shells": {"Cs 5p": {"electrons_per_atom": 6.0, "centre_eV": -8.73, "lower_mark_eV": -9.0, "upper_mark_eV": -8.3}, "Co 3d": {"electrons_per_atom": 7.9, "centre_eV": -0.6, "lower_mark_eV": -2.7, "upper_mark_eV": 0.0}, "H 1s": {"electrons_per_atom": 1.4, "centre_eV": -2.43, "lower_mark_eV": -5.1, "upper_mark_eV": -1.7}}, "shares_within_0.3_eV_of_the_valence_band_top_percent": {"Co 3d": 97, "the rest": 2}, "shares_within_0.3_eV_of_the_conduction_band_bottom_percent": {"Co 3d": 28, "H 1s": 20, "the rest": 52}, "shares_of_the_highest_filled_state_percent": {"Co 3d": 98, "the rest": 2}, "shares_of_the_lowest_empty_state_percent": {"Co 3d": 28, "H 1s": 15, "the rest": 57}}, "ground_state": {"method": "r²SCAN", "program": "our DFT code", "energy_above_hull_meV_per_atom": 0, "magnetic_order": "none"}, "notes_on_the_results": {"notes": ["The highest energy at which Cs 5p holds most of the states is −8.39 eV, and the next band begins 2.70 eV above that.", "The rest of the states lies in shells that aren't named, such as most elements' outer s, or in no orbital, as between the atoms. At the conduction-band bottom it is so large that the named shells are a poor description. Most metals' empty p shells aren't projected on, so their neighbours' counts and shares take in part of that weight."]}, "run_times": {"this_property": ["Our DFT code, r²SCAN single point with density of states (10 atoms, 5×5×5 k-mesh, 11×11×11 k-mesh for the density of states): 6 s on 16 vCPUs (AMD EPYC)."]}}